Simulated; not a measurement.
{"formula": "LiLaOSe", "space_group": "P4/nmm", "property": "effective masses", "method": {"name": "r²SCAN without spin–orbit coupling or phonons, as the bare bands' conductivity masses, averaged over each edge's carriers at 300 K", "program": "The DFT code and BoltzTraP2 26.3.1", "known_error": "In our tests against HSE06 with spin–orbit coupling, r²SCAN's mean masses were 8% off for the electrons of 12 semiconductors and 13% off for the holes of nine, which were mostly too light."}, "notes": ["A carrier's mass is the harmonic mean over directions.", "The distance to the next band is the least at one k-point, among the states within 0.1 eV of the edge.", "Spin–orbit coupling splits a degenerate valence top, and can make the holes' density-of-states mass lighter.", "The remaining notes are on the crystal's structure and ground state.", "The gap in r²SCAN is typically 20 to 30% too narrow, by our tests."], "structure": {"origin_choice": 2, "cell": {"a": 4.092, "c": 9.087}, "sites": [["Li", "2a", 0.75, 0.25, 0], ["La", "2c", 0.25, 0.25, 0.3662], ["O", "2b", 0.75, 0.25, 0.5], ["Se", "2c", 0.25, 0.25, 0.8309]], "relaxed_in": "r²SCAN", "starting_structure": "a calculated one, made by putting other elements into a structure from the Materials Project or the Crystallography Open Database and relaxing it with the learned potential PET-OMat"}, "values": {"electron_mass_mₑ": 0.58, "electron_masses_by_direction_mₑ": {"in the ab plane": 0.43, "along c": 2.1}, "electron_density_of_states_mass_mₑ": 0.67, "effective_density_of_conduction_states_at_300_K_per_cm3": 1.4e+19, "conduction_bottom_at": "Γ", "distance_to_the_next_conduction_band_eV": 0.15, "hole_mass_mₑ": 0.88, "hole_masses_by_direction_mₑ": {"in the ab plane": 0.7, "along c": 1.8}, "hole_density_of_states_mass_mₑ": 2.4, "effective_density_of_valence_states_at_300_K_per_cm3": 9.3e+19, "valence_top_at": "Γ", "distance_to_the_next_valence_band_eV": 0.0}, "ground_state": {"method": "r²SCAN", "program": "dft", "energy_above_hull_meV_per_atom": 0, "magnetic_order": "none"}, "notes_on_the_results": {"notes": ["Two bands meet at the valence top, to within 5 meV."]}, "run_times": {"this_property": ["r²SCAN single point with band energies, 2 runs (8 atoms, 64 k-points): 4 s (bands at 50 k-points) and 12 s (bands at 176 k-points) on 4 vCPUs (AMD EPYC).", "r²SCAN single point with band energies, 4 runs (8 atoms, 64 k-points): from 4 s (bands at 254 k-points) to 12 s (bands at 320 k-points) on 16 vCPUs, summing to 28 s.", "BoltzTraP2, band interpolation and Boltzmann transport (8 atoms, 5 bands, 704 irreducible k-points): 24 s on 4 vCPUs (AMD EPYC).", "Together these used 10 vCPU-minutes."]}}